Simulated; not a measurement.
{"formula": "Ti2Mn2Ir2GaAl", "space_group": "C222", "property": "orbital make-up of the electronic states", "method": {"name": "r²SCAN, with Löwdin's projections of the states", "program": "our DFT code", "known_error": "In our tests on 61 crystals, our DFT code and VASP agreed within 0.05 eV on a centre and 1 point on a share nine times in ten, but another choice of orbitals often changes a share by 10 to 60% of itself, and typically moves a centre by 0.1 eV, or by 0.3 for an early metal's d and 0.7 for a metal's p."}, "notes": ["Our DFT code projects the states on free atoms' orbitals, made orthogonal by Löwdin's method, and our own script averages over energy, so counts and shares are approximate.", "A shell's centre is the mean energy of the middle 80% of its filled states, over all its element's atoms, and its marks are the means around their 10% and 90% points. Its count includes its share of the bonds, so a formally empty shell has one too.", "Energies are from the valence-band top, and states are counted down to −12 eV, or −17 for Ti 3d, Ga 4s, Ga 4p and Al 3p. A shell may have gaps between its marks, so its centre is a mean and needn't be a level. Weight in a distant band can pull a mark far out, and the centre too.", "The shares of the highest filled and the lowest empty state are means over any states that are degenerate with them. Those within 0.3 eV can differ, since a flatter band nearby can outweigh that state.", "The rest of the states lies in shells that aren't named, such as most elements' outer s, or in no orbital, as between the atoms. Most metals' empty p shells aren't projected on, so their neighbours' counts and shares take in part of that weight.", "These states are calculated without spin–orbit coupling, which would split Ir 5d.", "The remaining notes are on the crystal's structure and ground state.", "r²SCAN can choose the wrong magnetic order, or give one to a crystal that really has none."], "caution": "The crystal's structure or ground state is in some doubt; see the notes after the results.", "values": {"filled_shells": {"Ti 3d": {"electrons_per_atom": 2.9, "centre_eV": -2.43, "lower_mark_eV": -5.3, "upper_mark_eV": -0.4}, "Mn 3d": {"electrons_per_atom": 5.6, "centre_eV": -3.05, "lower_mark_eV": -4.8, "upper_mark_eV": -0.9}, "Ir 5d": {"electrons_per_atom": 8.0, "centre_eV": -3.52, "lower_mark_eV": -5.2, "upper_mark_eV": -1.9}, "Ga 4s": {"electrons_per_atom": 1.2, "centre_eV": -7.83, "lower_mark_eV": -9.5, "upper_mark_eV": -3.1}, "Ga 4p": {"electrons_per_atom": 2.8, "centre_eV": -3.8, "lower_mark_eV": -6.3, "upper_mark_eV": -1.0}, "Al 3p": {"electrons_per_atom": 2.7, "centre_eV": -3.73, "lower_mark_eV": -6.3, "upper_mark_eV": -0.9}}, "shares_within_0.3_eV_of_the_valence_band_top_percent": {"Ti 3d": 35, "Mn 3d": 32, "Ir 5d": 14, "Al 3p": 7, "Ga 4p": 6, "the rest": 6}, "shares_within_0.3_eV_of_the_conduction_band_bottom_percent": {"Mn 3d": 43, "Ti 3d": 36, "Ir 5d": 10, "Ga 4p": 2, "Al 3p": 2, "the rest": 8}, "shares_of_the_highest_filled_state_percent": {"Ti 3d": 40, "Mn 3d": 35, "Ir 5d": 10, "Al 3p": 5, "Ga 4p": 4, "the rest": 6}, "shares_of_the_lowest_empty_state_percent": {"Ti 3d": 44, "Mn 3d": 37, "Ir 5d": 6, "Al 3p": 2, "Ga 4p": 2, "Ga 4s": 1, "the rest": 9}}, "structure": {"cell": {"a": 5.88, "b": 6.249, "c": 6.277}, "sites": [["Ti", "2a", 0, 0, 0], ["Ti", "2c", 0.5, 0, 0.5], ["Mn", "4k", 0.25, 0.25, 0.7515], ["Ir", "4k", 0.25, 0.25, 0.2539], ["Ga", "2b", 0, 0.5, 0], ["Al", "2d", 0, 0, 0.5]], "relaxed_in": "r²SCAN", "starting_structure": "a calculated one from the Open Quantum Materials Database"}, "ground_state": {"method": "r²SCAN", "program": "our DFT code", "energy_above_hull_meV_per_atom": 13, "magnetic_order": "antiferromagnetic"}, "notes_on_the_results": {"notes": ["The remaining notes are on the crystal's structure and ground state.", "The crystal's relaxation began in space group P-4m2 with 8 atoms in the primitive cell, and didn't keep that symmetry.", "The ground state's band edges weren't searched for again with spin–orbit coupling, so its gap with that may be too wide.", "Calculated moments can open a gap as narrow as this crystal's in one that is really a metal, as r²SCAN's do in TaSe₂, though a real gap may also be wider."]}, "run_times": {"this_property": ["Our DFT code, r²SCAN single point with density of states (32 atoms, 75 k-points, 405-point k-mesh for the density of states, spin-polarised): 3.8 min on 16 vCPUs (AMD EPYC)."]}}